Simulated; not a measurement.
{"material": "amorphous SiO₂/largely crystalline HfO₂ with an oxide layer of 75% B and 25% Ce", "family": "dipole layers between amorphous silica and largely crystalline hafnia", "design": {"dopant": "B", "codopant": "Ce", "share": 25}, "added_cations_1e14_per_cm2": {"B": 5.44, "Ce": 1.81}, "method": "Learned potentials made this structure. NEP89 quenched the two films, and PET-MAD relaxed them, and then, with every mass set to 25 u, melted the middle of the stack at 5000 K, held it at 3200 K for 4.5 ps, cooled it to 1400 K in 9 ps and then to 100 K, and relaxed it. r²SCAN at 500 eV (PAW, Γ point, dipole correction) then relaxed it for up to 12 steps, towards 0.12 eV/Å. Atoms tagged 0 stayed where the potentials put them, and those tagged 2 moved as one body. The undoped stacks' and crystalline oxides' values were calculated beforehand in the DFT code, with the same PAW files. A threshold shift is the vacuum step of a blank, which is the same stack with a layer of HfO₂, less this stack's.", "check_against_measurements": "This method missed its check: for six elements, differences between mean shifts were 0.32 V off, where 0.25 was allowed and predicting no change gives 0.44. That supports a large change's direction, and not its size. The other quantities are unchecked. No measured shift was compared for B. No measured shift was compared for Ce.", "limits": "There is no silicon channel, gate metal or fixed charge, and the layer was put at the interface by hand. The potentials have no explicit long-range electrostatics. PET-MAD's energies favour large dipoles more than r²SCAN's do, so it probably exaggerates differences between layers. The slab's free faces can set its gap. The melt's height is fixed by an assumed volume for each oxide, which the added thickness mostly repeats.", "note": "This is one small glass. Its step scatters from glass to glass by 0.6 to 1.2 V, depending on the layer, so only the mean of many is a prediction. A state's shares are as the DFT code divides it among the atoms, and another division would give other shares.", "zero_of_the_shifts": "The blank only adds HfO₂ to HfO₂, which should shift nothing, yet its vacuum step lies 0.26 ± 0.05 V from that of the stack with no layer, for an unknown cause. So the zero of these shifts is unsure by about that much, and those from the blank were mostly more negative than the measured ones.", "threshold_shift_of_all_cells_V": {"mean": -0.508, "standard_error": 0.073, "cells": 122, "mean_from_the_stack_with_no_layer": -0.241}, "r2SCAN": {"vacuum_step_hafnia_less_silica_eV": -0.342, "slab_gap_eV": 1.172, "highest_filled_state_shares": {"O": 0.94, "Si": 0.0, "Hf": 0.05, "B": 0.0, "Ce": 0.01}, "lowest_empty_state_shares": {"O": 0.04, "Si": 0.0, "Hf": 0.0, "B": 0.0, "Ce": 0.95}, "threshold_shift_V": -0.392, "largest_force_left_eV_per_angstrom": 0.059, "dopants": {"B": {"effective_coordination_number": 2.96, "oxygen_bond_angstrom": 1.373, "share_of_its_oxygens_on_Si": 0.11, "share_of_its_oxygens_on_Hf": 0.89}, "Ce": {"effective_coordination_number": 5.03, "oxygen_bond_angstrom": 2.237, "share_of_its_oxygens_on_Si": 0.17, "share_of_its_oxygens_on_Hf": 0.92}}, "Si_O_Si_bridges": 44, "oxygens_on_one_Si": 8, "O_O_bonds": 0}, "structure_from_the_learned_potentials": {"cell_angstrom": [10.5, 10.5, 29.0], "elements": "O O Si O O O O O O O Si O O O Si Si O O Si Si O O Si Si O O Si O Si Si O Si Si Si Si Si O Si Si O Si O Si O O O O O Si O O O O O O Si O O O O O O O Si O O Si O O O O O O Hf Hf Hf O O O Hf O O O O O Hf O O O Hf Hf Hf O O O Hf O O O O O Hf O O O O O O O Hf O O O O Hf O Hf O O Hf Hf O O O Hf O O O O O Hf O Hf Hf Hf Hf O Hf O O O Hf O Hf B B O B O O O O B B O O Ce O O O B O Ce O O", "tags": "101000101101001011110110100000111000111111111010111100001000001000010111221122212111221111121222212112122121221211111212211122222221111211122221111111111111111111111", "positions_angstrom": [[8.459, 8.89, 10.159], [10.096, 2.97, 6.236], [1.208, 9.714, 11.473], [10.276, 7.886, 8.359], [8.275, 9.634, 7.716], [0.673, 5.413, 7.477], [7.834, 4.054, 10.566], [6.567, 9.819, 5.571], [1.156, 6.296, 9.93], [9.566, 3.811, 16.524], [7.968, 6.648, 6.585], [4.378, 3.496, 13.352], [10.433, 0.871, 7.78], [6.603, 4.826, 8.577], [7.321, 6.539, 12.482], [10.237, 1.318, 6.226], [3.688, 2.215, 11.264], [8.294, 5.298, 12.908], [7.913, 1.599, 11.955], [2.322, 5.475, 10.723], [8.426, 7.992, 5.729], [1.426, 0.438, 12.512], [4.995, 2.944, 11.959], [3.906, 7.888, 8.135], [3.598, 6.446, 10.957], [9.047, 0.356, 5.601], [1.273, 0.52, 8.611], [5.052, 3.951, 6.755], [8.095, 9.594, 6.103], [8.754, 8.41, 8.667], [5.329, 4.174, 10.945], [3.806, 8.038, 11.096], [3.121, 2.692, 9.811], [2.573, 0.771, 6.071], [4.541, 2.48, 7.206], [5.128, 10.182, 6.236], [2.424, 8.687, 11.606], [9.404, 4.102, 12.806], [8.76, 9.129, 11.729], [8.14, 7.92, 12.566], [6.552, 4.911, 10.197], [6.075, 6.821, 13.492], [1.52, 0.57, 14.15], [2.709, 4.244, 9.755], [1.864, 2.142, 14.363], [2.347, 10.496, 7.507], [6.33, 1.99, 12.029], [4.578, 6.407, 7.986], [9.185, 3.324, 10.151], [1.981, 4.894, 12.18], [6.781, 6.332, 10.947], [8.762, 1.789, 10.548], [7.896, 7.128, 8.154], [5.435, 1.147, 6.918], [3.135, 2.264, 6.41], [9.962, 4.317, 7.198], [8.123, 0.029, 12.29], [4.354, 2.448, 8.812], [2.32, 7.533, 7.896], [6.473, 6.124, 6.228], [8.878, 5.3, 6.475], [1.109, 0.936, 5.39], [4.148, 8.555, 9.595], [0.96, 6.769, 8.371], [9.624, 3.639, 8.645], [4.681, 8.892, 7.121], [5.628, 5.337, 7.378], [1.823, 1.878, 9.319], [3.78, 10.468, 5.312], [10.34, 9.026, 11.952], [0.131, 0.258, 15.005], [1.028, 10.063, 9.885], [5.801, 5.562, 21.678], [7.056, 2.06, 23.259], [1.154, 8.981, 16.114], [3.67, 3.702, 18.375], [8.524, 5.564, 21.864], [5.801, 2.061, 21.677], [5.764, 0.311, 23.634], [2.468, 3.907, 13.777], [5.762, 7.317, 23.633], [4.425, 0.305, 19.912], [8.084, 0.115, 16.296], [9.792, 7.406, 19.983], [0.509, 3.813, 23.625], [9.64, 7.312, 22.152], [1.818, 7.198, 19.481], [0.709, 5.836, 17.404], [8.892, 5.818, 18.619], [6.196, 9.656, 16.08], [8.905, 0.245, 18.213], [7.058, 9.059, 23.259], [3.476, 5.586, 17.435], [3.276, 2.063, 21.873], [5.804, 9.058, 21.676], [9.638, 3.812, 22.151], [0.509, 0.312, 23.626], [7.497, 7.677, 19.334], [8.526, 9.062, 21.865], [1.794, 3.965, 19.101], [5.571, 1.094, 16.011], [4.388, 7.315, 22.163], [4.518, 7.548, 19.947], [8.205, 7.311, 23.682], [2.95, 3.813, 23.685], [10.231, 9.191, 17.788], [5.762, 3.815, 23.634], [10.008, 3.699, 20.004], [8.203, 3.812, 23.678], [1.8, 9.061, 23.259], [7.099, 4.116, 19.332], [0.508, 7.312, 23.626], [1.991, 0.276, 20.003], [9.925, 0.271, 20.015], [3.446, 7.608, 18.244], [2.252, 9.196, 17.94], [0.797, 2.138, 19.482], [0.552, 5.556, 21.669], [8.377, 5.935, 15.917], [1.802, 5.56, 23.258], [7.057, 5.562, 23.259], [2.737, 7.385, 16.21], [4.944, 8.434, 12.154], [0.009, 1.501, 17.766], [9.639, 0.313, 22.153], [3.273, 9.065, 21.873], [2.949, 0.313, 23.688], [3.274, 5.564, 21.872], [0.548, 2.06, 21.671], [8.205, 0.311, 23.68], [4.39, 0.313, 22.164], [7.156, 0.027, 19.229], [7.718, 4.372, 17.435], [0.856, 9.052, 19.507], [5.998, 8.903, 19.571], [4.39, 3.815, 22.162], [10.145, 3.892, 11.352], [10.34, 5.691, 15.665], [4.54, 3.681, 20.027], [0.55, 9.058, 21.671], [8.522, 2.062, 21.865], [1.802, 2.062, 23.257], [2.948, 7.313, 23.686], [0.417, 5.501, 19.35], [7.293, 6.694, 16.403], [2.767, 6.022, 16.301], [0.219, 7.557, 15.181], [5.488, 8.095, 13.377], [2.937, 1.773, 18.602], [8.057, 2.169, 18.008], [5.1, 8.906, 17.713], [2.288, 5.15, 15.346], [5.971, 2.332, 16.322], [8.632, 6.974, 19.279], [7.064, 3.011, 15.796], [5.354, 3.019, 17.395], [9.197, 1.979, 15.65], [2.426, 9.948, 14.87], [7.298, 8.021, 16.291], [8.675, 2.594, 13.084], [3.19, 0.723, 19.464], [6.415, 5.897, 17.083], [6.504, 2.269, 19.557], [10.491, 4.332, 13.987], [5.516, 8.996, 14.368]]}, "structure_after_r2SCAN": {"cell_angstrom": [10.5, 10.5, 29.0], "elements": "O O Si O O O O O O O Si O O O Si Si O O Si Si O O Si Si O O Si O Si Si O Si Si Si Si Si O Si Si O Si O Si O O O O O Si O O O O O O Si O O O O O O O Si O O Si O O O O O O Hf Hf Hf O O O Hf O O O O O Hf O O O Hf Hf Hf O O O Hf O O O O O Hf O O O O O O O Hf O O O O Hf O Hf O O Hf Hf O O O Hf O O O O O Hf O Hf Hf Hf Hf O Hf O O O Hf O Hf B B O B O O O O B B O O Ce O O O B O Ce O O", "tags": "101000101101001011110110100000111000111111111010111100001000001000010111221122212111221111121222212112122121221211111212211122222221111211122221111111111111111111111", "positions_angstrom": [[8.448, 8.862, 10.161], [10.096, 2.97, 6.236], [1.236, 9.662, 11.431], [10.276, 7.886, 8.359], [8.275, 9.634, 7.716], [0.673, 5.413, 7.477], [7.802, 3.886, 10.527], [6.567, 9.819, 5.571], [1.143, 6.285, 9.926], [9.639, 3.672, 16.427], [7.968, 6.648, 6.585], [4.44, 3.392, 13.352], [10.433, 0.871, 7.78], [6.603, 4.826, 8.577], [7.399, 6.435, 12.46], [10.237, 1.318, 6.226], [3.665, 2.213, 11.25], [8.362, 5.183, 12.868], [7.917, 1.499, 11.896], [2.322, 5.449, 10.686], [8.426, 7.992, 5.729], [1.46, 0.406, 12.439], [5.018, 2.877, 11.932], [3.906, 7.888, 8.135], [3.606, 6.411, 10.883], [9.047, 0.356, 5.601], [1.273, 0.52, 8.611], [5.052, 3.951, 6.755], [8.095, 9.594, 6.103], [8.754, 8.41, 8.667], [5.339, 4.139, 10.953], [3.827, 7.994, 11.067], [3.111, 2.691, 9.794], [2.573, 0.771, 6.071], [4.541, 2.48, 7.206], [5.128, 10.182, 6.236], [2.452, 8.639, 11.594], [9.444, 3.973, 12.752], [8.785, 9.054, 11.73], [8.204, 7.822, 12.559], [6.577, 4.837, 10.192], [6.123, 6.684, 13.433], [1.596, 0.447, 14.082], [2.704, 4.238, 9.692], [1.943, 2.007, 14.356], [2.347, 10.496, 7.507], [6.331, 1.888, 11.946], [4.578, 6.407, 7.986], [9.182, 3.216, 10.113], [2.013, 4.832, 12.129], [6.895, 6.246, 10.915], [8.786, 1.668, 10.494], [7.896, 7.128, 8.154], [5.435, 1.147, 6.918], [3.135, 2.264, 6.41], [9.962, 4.317, 7.198], [8.124, -0.056, 12.289], [4.354, 2.448, 8.812], [2.32, 7.533, 7.896], [6.473, 6.124, 6.228], [8.878, 5.3, 6.475], [1.109, 0.936, 5.39], [4.161, 8.56, 9.584], [0.96, 6.769, 8.371], [9.624, 3.639, 8.645], [4.681, 8.892, 7.121], [5.628, 5.337, 7.378], [1.808, 1.876, 9.318], [3.78, 10.468, 5.312], [10.369, 8.975, 11.912], [0.209, 0.093, 14.903], [1.056, 10.021, 9.851], [5.878, 5.365, 21.497], [7.133, 1.863, 23.078], [1.24, 8.791, 15.96], [3.727, 3.5, 18.192], [8.601, 5.367, 21.683], [5.878, 1.863, 21.496], [5.841, 0.114, 23.453], [2.506, 3.759, 13.68], [5.839, 7.12, 23.452], [4.505, 0.116, 19.732], [8.178, -0.032, 16.121], [9.872, 7.219, 19.802], [0.586, 3.615, 23.444], [9.717, 7.115, 21.971], [1.905, 7.012, 19.346], [0.804, 5.722, 17.266], [8.97, 5.616, 18.461], [6.264, 9.496, 15.982], [8.987, 0.03, 18.044], [7.135, 8.862, 23.078], [3.559, 5.402, 17.29], [3.353, 1.866, 21.692], [5.881, 8.86, 21.494], [9.715, 3.615, 21.97], [0.587, 0.114, 23.445], [7.588, 7.496, 19.145], [8.603, 8.864, 21.684], [1.851, 3.764, 18.897], [5.668, 0.942, 15.86], [4.465, 7.118, 21.982], [4.609, 7.343, 19.778], [8.282, 7.113, 23.501], [3.027, 3.615, 23.504], [10.307, 8.995, 17.618], [5.839, 3.617, 23.453], [10.082, 3.492, 19.82], [8.28, 3.615, 23.496], [1.878, 8.864, 23.078], [7.15, 3.927, 19.179], [0.585, 7.115, 23.445], [2.071, 0.088, 19.816], [9.996, 0.087, 19.833], [3.52, 7.407, 18.099], [2.332, 8.999, 17.785], [0.868, 1.942, 19.306], [0.629, 5.359, 21.488], [8.462, 5.794, 15.764], [1.879, 5.363, 23.077], [7.134, 5.365, 23.078], [2.838, 7.205, 16.047], [5.008, 8.312, 12.092], [0.063, 1.317, 17.585], [9.716, 0.116, 21.972], [3.35, 8.868, 21.692], [3.026, 0.116, 23.507], [3.351, 5.367, 21.691], [0.626, 1.863, 21.49], [8.282, 0.114, 23.5], [4.467, 0.116, 21.983], [7.22, -0.179, 19.015], [7.767, 4.217, 17.295], [0.939, 8.856, 19.345], [6.08, 8.697, 19.411], [4.467, 3.618, 21.981], [10.157, 3.791, 11.288], [10.421, 5.536, 15.549], [4.586, 3.473, 19.836], [0.628, 8.86, 21.49], [8.599, 1.864, 21.684], [1.88, 1.865, 23.076], [3.025, 7.115, 23.505], [0.494, 5.301, 19.197], [7.378, 6.554, 16.244], [2.853, 5.848, 16.165], [0.311, 7.383, 15.008], [5.527, 7.95, 13.318], [3.034, 1.568, 18.396], [8.117, 1.98, 17.822], [5.166, 8.724, 17.566], [2.347, 4.968, 15.232], [6.069, 2.183, 16.157], [8.718, 6.788, 19.099], [7.152, 2.864, 15.62], [5.444, 2.882, 17.215], [9.272, 1.829, 15.543], [2.509, 9.788, 14.724], [7.404, 7.886, 16.149], [8.692, 2.486, 13.012], [3.272, 0.525, 19.274], [6.485, 5.754, 16.903], [6.56, 2.058, 19.374], [10.564, 4.143, 13.9], [5.521, 8.84, 14.314]]}, "run_times": ["melt and quench of 2 cells with the learned potential PET-MAD, 64 runs (165 atoms): 2,127 to 4,550 s each on 4 vCPUs (AMD EPYC, Intel Xeon).", "r²SCAN relaxation, 126 runs (165 atoms): 375 to 9,217 s each on 16 vCPUs (AMD EPYC, Intel Xeon).", "HSE06 single point, 3 runs (165 atoms): 893 to 955 s each on 16 vCPUs (Intel Xeon).", "r²SCAN relaxation, with no result as it passed its time limit: 21,604 s on 16 vCPUs (Intel Xeon)."]}